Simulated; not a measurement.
{"material": "amorphous Ge₃₉P₅Te₅₆", "family": "selector and phase-change alloys", "design": {"base": "Te", "second": "Ge", "second_percent": 39, "third": "P", "third_percent": 5, "fourth": null, "fourth_percent": 0}, "nominal_atomic_percent": {"Ge": 39.0, "P": 5.0, "Te": 56.0}, "method": "One cell of this glass, which learned potentials quenched from the melt and DFT then relaxed. One cell's values scatter about the glass's. The melts were cooled under a load, which was chosen to bring six trial glasses near their measured densities. So fast a quench leaves more disorder than a real glass has, and the composition may really crystallise or unmix. VASP then calculated the cells in r²SCAN+rVV10 at one k-point, without spin. A cell counts as relaxed if no force is over 0.15 eV/Å. A learned potential proposes how the ions follow a strain or a field, and directions in which it slides are pinned. That can leave one cell's modulus a fifth too high. The moduli are Voigt's averages, an upper bound. Neighbours are counted within 0.4 Å of the sum of their covalent radii but not across four-membered rings, and their means are over the atoms. The mean bond length averages each kind of bond's median. The formation energy is from the elements' crystals and molecules, whose runs had their own cutoff and k-meshes, with no correction. The electrons' responses are plain r²SCAN's. The spectrum is of independent electrons on a finer mesh, with the empty bands raised by HSE06's shift. Tauc's line is fitted where α is 100,000 to 400,000 per cm. The index is at 1550 nm, from that spectrum alone. The index leaves out the defects' absorption, below the Tauc gap or under 0.25 eV in r²SCAN. A nearly gapless cell's index can be a fifth from the others'.", "check_against_measurements": {"summary": "Against measurements on chalcogenide films and glasses, this method's mean error, and its root-mean-square error in a change, were: density 3% low and 4% (32 cases, and 1 with no value); Young's modulus 14% low and 20% (32 cases); index 7% high and 11% (18 cases); dielectric constant κ 4% high and 24% (8 cases, and 2 with no value); Tauc gap 22% low and 29% (27 cases). Over amorphous materials of all sorts, they were 1% high and 2% for 50 bond lengths, and 1% high and 13% for 53 coordination numbers. Between like materials the Tauc gap did no better than predicting no change. There were too few cases to judge dielectric constant κ. No formation energy or thermal conductivity was compared.", "properties": {"density": {"bar": "met", "least_change_taken_as_resolved": "10%"}, "Young's modulus": {"bar": "missed, with an error in a change of 20%, against a bar of 13% and 44% for predicting no change", "least_change_taken_as_resolved": "22%"}, "refractive index": {"bar": "missed, with an error in a change of 11%, against a bar of 3.5% and 22% for predicting no change", "least_change_taken_as_resolved": "13%"}, "mean bond length": {"bar": "missed, with an error in a change of 2.7% among films, against a bar of 2% and 22% for predicting no change", "least_change_taken_as_resolved": "4%"}, "mean coordination number": {"bar": "missed, with an error in a change of 13% (15% among films), against a bar of 10% and 69% for predicting no change", "least_change_taken_as_resolved": "17%"}}, "failed": {"Tauc gap, between like materials": "an error in a change of 29%, against a bar of 9% and 24% for predicting no change"}}, "atoms_in_the_cell": {"Ge": 39, "P": 4, "Te": 56}, "density_g_per_cm3": 5.313, "youngs_modulus_gpa": 26.102, "mean_coordination": 2.828, "mean_bond_length_angstrom": 2.634, "formation_energy_ev_per_atom": 0.058, "static_dielectric_constant": 25.684, "refractive_index": 4.508, "tauc_gap_ev": 0.567, "bulk_modulus_gpa": 17.851, "shear_modulus_gpa": 10.389, "electronic_dielectric_constant": 15.421, "hse06_gap_between_levels_at_gamma_ev": 0.808, "failures": [], "structure_from_the_learned_potential": {"cubic_cell_side_angstrom": 14.571, "positions_angstrom": {"Ge": [[2.641, 4.491, 10.598], [13.981, 9.368, 2.696], [13.094, 4.173, 8.305], [9.302, 10.603, 6.311], [13.63, 3.695, 4.397], [6.292, 1.369, 6.589], [12.323, 13.741, 14.028], [2.782, 10.519, 0.581], [9.092, 9.457, 11.01], [11.545, 7.246, 9.838], [2.543, 13.861, 3.343], [13.199, 12.44, 3.769], [11.963, 0.806, 1.28], [2.487, 7.451, 13.034], [7.994, 7.29, 14.1], [5.993, 9.256, 1.665], [6.832, 1.614, 13.064], [4.933, 11.934, 6.85], [10.087, 2.309, 1.085], [9.65, 5.523, 2.096], [3.497, 0.914, 12.483], [6.09, 3.653, 10.146], [11.756, 10.37, 3.287], [4.821, 7.038, 9.096], [14.336, 13.53, 12.442], [12.69, 1.68, 11.244], [8.138, 8.858, 2.872], [4.46, 3.146, 6.569], [7.951, 8.811, 7.374], [1.171, 6.159, 3.093], [6.07, 10.821, 13.058], [11.278, 6.927, 5.896], [3.249, 2.677, 2.972], [4.369, 6.637, 0.118], [13.701, 4.076, 0.522], [0.98, 11.851, 6.543], [6.793, 2.011, 2.716], [2.098, 10.353, 4.769], [1.477, 10.478, 10.512]], "P": [[1.114, 9.175, 13.902], [1.236, 10.855, 2.448], [0.522, 12.92, 2.32], [6.012, 8.481, 14.04]], "Te": [[9.506, 6.728, 8.006], [8.626, 2.42, 7.234], [13.499, 13.424, 6.143], [10.944, 4.184, 14.143], [8.271, 0.57, 0.388], [0.028, 1.723, 13.0], [4.212, 11.951, 4.184], [3.735, 8.105, 2.411], [12.906, 5.679, 2.869], [10.63, 12.131, 0.785], [2.459, 5.989, 8.403], [0.285, 8.307, 4.927], [5.742, 13.956, 12.394], [2.773, 13.338, 7.686], [8.56, 6.851, 4.425], [5.928, 8.152, 5.814], [13.817, 0.597, 9.173], [8.766, 11.271, 12.786], [7.294, 5.141, 0.764], [6.735, 14.522, 4.471], [6.052, 14.507, 8.812], [14.071, 10.013, 12.152], [8.981, 6.915, 11.743], [13.463, 6.714, 7.913], [0.203, 10.076, 8.299], [3.522, 8.94, 11.125], [2.061, 12.865, 13.704], [4.78, 2.961, 13.856], [14.04, 1.939, 2.297], [10.808, 0.09, 12.037], [14.149, 7.723, 0.648], [10.989, 13.835, 3.127], [2.571, 12.833, 10.788], [10.299, 0.168, 6.873], [2.134, 4.27, 1.211], [11.323, 9.935, 9.778], [2.106, 1.322, 4.935], [5.088, 5.652, 11.506], [1.265, 4.584, 5.379], [11.781, 3.278, 6.203], [4.142, 1.872, 9.793], [0.815, 5.659, 12.184], [3.928, 0.597, 1.51], [8.284, 11.209, 3.995], [8.254, 2.711, 11.193], [6.967, 9.909, 9.508], [6.03, 11.781, 1.042], [11.761, 9.686, 6.012], [0.75, 2.84, 8.623], [3.725, 9.456, 7.117], [9.88, 8.454, 0.95], [8.904, 12.602, 8.004], [6.363, 4.751, 7.797], [5.222, 4.032, 4.091], [11.749, 4.024, 10.535], [9.357, 3.0, 3.49]]}}, "structure_relaxed_by_dft": {"cubic_cell_side_angstrom": 14.671, "positions_angstrom": {"Ge": [[2.877, 4.678, 10.668], [14.099, 9.299, 2.963], [13.264, 4.234, 8.286], [9.331, 10.609, 6.392], [13.653, 3.682, 4.311], [6.264, 1.363, 6.63], [12.266, 13.82, 14.112], [2.778, 10.604, 0.817], [9.456, 9.486, 11.204], [11.747, 7.327, 9.754], [2.433, 13.991, 3.287], [13.182, 12.495, 3.854], [11.916, 0.772, 1.299], [2.579, 7.56, 13.166], [8.188, 7.284, 14.24], [6.128, 9.293, 1.571], [6.85, 1.611, 13.065], [4.891, 12.208, 6.969], [10.029, 2.278, 1.106], [9.584, 5.497, 2.308], [3.506, 0.966, 12.478], [6.216, 3.744, 10.15], [11.853, 10.327, 3.396], [5.11, 6.983, 8.885], [14.355, 13.627, 12.613], [12.823, 1.725, 11.27], [8.166, 8.887, 2.967], [4.468, 3.182, 6.597], [8.031, 8.805, 7.532], [0.963, 6.078, 2.879], [6.271, 10.906, 13.178], [11.256, 6.842, 5.863], [3.201, 2.681, 2.95], [4.469, 6.69, 0.057], [13.648, 4.037, 0.375], [0.887, 12.021, 6.733], [6.683, 1.929, 2.674], [1.921, 10.73, 4.822], [1.487, 10.568, 10.681]], "P": [[1.196, 9.221, 14.139], [1.068, 10.977, 2.562], [0.361, 13.018, 2.352], [6.207, 8.496, 14.051]], "Te": [[9.604, 6.723, 8.071], [8.681, 2.339, 7.185], [13.408, 13.443, 6.266], [10.983, 4.051, 14.171], [8.278, 0.531, 0.265], [14.67, 1.734, 13.101], [4.114, 12.066, 4.247], [3.811, 8.231, 2.282], [12.848, 5.675, 2.812], [10.496, 12.2, 0.666], [2.616, 6.093, 8.417], [0.992, 8.257, 4.888], [5.713, 14.051, 12.362], [2.698, 13.573, 7.791], [8.392, 6.803, 4.509], [5.825, 8.292, 6.095], [13.944, 0.718, 9.15], [9.007, 11.499, 12.804], [7.404, 5.131, 0.77], [6.605, 14.574, 4.499], [6.012, 14.664, 8.884], [14.235, 10.033, 12.393], [9.8, 7.055, 12.174], [13.557, 6.8, 7.787], [0.272, 10.105, 8.417], [3.583, 9.144, 11.354], [2.007, 12.95, 13.805], [4.792, 2.993, 13.885], [14.062, 1.94, 2.165], [10.943, 0.061, 11.942], [14.16, 7.889, 0.72], [11.021, 13.896, 3.203], [2.438, 12.999, 10.926], [10.387, 0.085, 7.18], [2.172, 4.304, 1.134], [11.604, 10.028, 9.811], [1.964, 1.365, 4.888], [5.314, 5.797, 11.493], [1.22, 4.61, 5.242], [11.892, 3.239, 6.234], [4.138, 2.088, 9.859], [0.951, 5.75, 12.222], [3.83, 0.608, 1.419], [8.325, 11.254, 4.088], [8.342, 2.672, 11.194], [7.177, 9.698, 9.83], [6.116, 11.837, 1.048], [11.796, 9.635, 6.036], [0.84, 2.926, 8.598], [3.733, 9.756, 7.363], [9.957, 8.486, 1.125], [8.897, 12.583, 8.11], [6.473, 4.773, 7.711], [5.216, 3.989, 4.076], [11.953, 4.12, 10.571], [9.202, 2.973, 3.521]]}}, "run_times": ["melt and quench on a learned NEP in LAMMPS, and an anneal on PET-MAD-S 1.6, 6 runs (99 to 101 atoms): 1,018 to 1,344 s each on 4 vCPUs (AMD EPYC).", "r²SCAN+rVV10 relaxation in VASP, 6 runs (99 to 101 atoms): 855 to 1,758 s each on 16 vCPUs (AMD EPYC, Intel Xeon).", "r²SCAN response to a field in VASP, with no result, 2 runs: 81 to 95 s each on 16 vCPUs (AMD EPYC).", "r²SCAN+rVV10 elastic constants in VASP, 6 runs (99 to 101 atoms): 696 to 1,413 s each on 16 vCPUs (AMD EPYC, Intel Xeon).", "HSE06 levels in VASP, 4 runs (99 to 101 atoms): 181 to 227 s each on 16 vCPUs (AMD EPYC, Intel Xeon).", "r²SCAN optical spectrum in VASP, 4 runs (99 to 101 atoms): 650 to 889 s each on 16 vCPUs (AMD EPYC).", "r²SCAN response to a field in VASP, 2 runs (99 to 101 atoms): 2,180 to 3,049 s each on 16 vCPUs (AMD EPYC).", "r²SCAN+rVV10 force constants in VASP, 2 runs (99 to 101 atoms): 584 to 593 s each on 16 vCPUs (AMD EPYC)."]}